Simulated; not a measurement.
{"film": "amorphous Ga₂O₃", "defect": "a proton", "series": "Protons in whole cells of amorphous In–Ga–Zn oxides, from film to film", "method": "Plane-wave PAW DFT in our DFT code, at the one k-point (¼, ¼, ¼) and at the film's own fixed lattice. r²SCAN found the structures, with the middle of a smooth cutoff at 330 eV in the searches and then at 540 eV. HSE06, DD-PBE0 and HISS are single points at those structures, at 510 eV. DD-PBE0 has 1/ε∞ = 0.307 of exact exchange, by the film's calculated ε∞, and HISS is a double range-separated hybrid. An even number of electrons was relaxed without spin, and then tested for a lower magnetic state in r²SCAN, but not in the hybrids. \"HSE06, relaxed\" has each structure converged again in HSE06. The search alone was at the k-point (½, ½, ½). A site is named by the metals about its O in the perfect film. The proton was relaxed from three starts on every O, and from more on the lower ones, with no anneal of the film. The hydride was relaxed in holes throughout the cell, and again about the lowest. A minimum or a hop wasn't kept if its atoms that move over 0.5 Å are 20 or more, and form a chain across the cell, and so join their own images. A glass can relax for good when it's disturbed. So at low or limiting minima the defect was undone and the film relaxed, and any gain of over 0.05 eV was added back there, and at each minimum that is nearer to that film than to the first. That test can miss a gain, so a low site may still owe some of its depth to one. It can also find a gain that a form hadn't taken, which puts that form too high. At −1, H was also searched throughout the cell as a hydroxyl beside two electrons that metals trap, mostly by drawing two metals together as the O between them made way. That search was at (¼, ¼, ¼), and passed over any form whose undoing left the glass itself lower. Each such form has its own correction for images. It had no hops, so how fast it arises is unknown. Hops between those minima were then tried in rounds, the likeliest to carry the flow first, by nudged elastic bands or from guessed saddles, and each saddle was converged and relaxed down both sides. It gets the lesser of their gains, and lies no lower than either. A converged elastic band also joins its own ends, at its top, and a low one that failed to was run longer, with twice the images. A band can step over a narrow saddle or a gain, or pass through a minimum or a hop that spans the cell, and so may join its ends too low. The search paired only minima whose O lie within 3.5 Å in the perfect film, and tried at most two hops between two O. But the film can shift two O together, so a last stage also allowed pairs whose O lie further apart, and any hop that was guessed to be low. It tried those that were likely to lower the way across, in up to six rounds. The long-range barrier is the top of the lowest way that was found from a site to its own periodic image, over the cell's lowest site, without the zero-point energy. The diffusivity D is that of one defect in equilibrium on the whole periodic network, as the mean of three axes. The search aims at the lowest way in any direction, so D is often that of one channel, which repeats from cell to cell. Rates are from harmonic transition-state theory with quantum modes and no thermal expansion, times Skodje and Truhlar's tunnelling factor for a parabolic barrier. A prefactor is one saddle's rate divided by exp(−barrier/kT), so it includes the zero-point energy, which the barrier leaves out. Every method's rate has r²SCAN's prefactor, in which any other mode within 15 cm⁻¹ of zero counts as 15. The modes are the whole cell's, at the search's settings. A site's share of the time includes its vibrations' free energy, and a rate from the lowest site counts only for that site's share. Only the sites and saddles that matter most were converged at 540 eV, and have their own hybrids and modes. The rest keep the search's energies, moved as those moved on average, though a hybrid can reorder them by a few tenths of an eV. A linear fit of ours, of the hybrids' energies to interatomic distances, then picked any further minima of charge +1 that a hybrid might put under the lowest, and up to three of those were converged too. One was passed over if it lay in another relaxed film, or if its own or a neighbour's undoing showed a gain in r²SCAN, or by that fit one of over half its depth in a hybrid. No value is the fit's. It also picked saddles to converge, where their assumed heights made a hybrid's way across seem too low or too high. A step's free energy is never taken as lower than that of either end. Where unconverged minima more than halved D in that way, the weightiest were converged too. A missed hop would make D too low, and a missed deeper site too high. A real film also has rarer and deeper sites than one cell, and other defects that trap, so fewer defects should move more slowly there. A formation energy has the Fermi level at the same method's conduction edge, with the atoms at rest, counts O from ½O₂ and H from ½H₂, and has Kumagai and Oba's correction for a charge's images, as the mean over the cell's converged structures at that charge. The level is the Fermi level at which the lowest forms that were found at the two charges tie, wherever they lie in the cell. It's counted from that edge, so one in the gap is negative. D at the edge is for the Fermi level at the conduction edge, if the proton freely becomes the cell's lowest hydride or, where that was searched, its lowest hydroxyl beside two trapped electrons, which are assumed not to move. It counts H's own three modes in each. A hydride can in fact hop, which may raise it by several decades where the (+1/−1) level is in the gap, while a lower form at −1 would lower it. In, Ga and Zn count as bonded to O within 2.65, 2.35 and 2.5 Å, and to H within 2.45, 2.2 and 2.25. A bond to O is broken or made if it passes that by 0.15 Å on both sides.", "film's_making": "The film is modelled by 8 cubic, periodic and stoichiometric cells of 180 atoms, with no surface and no hydrogen of their own. A learned potential cooled each from a melt, at 10 K/ps from 1,900 to 700 K, at no pressure. r²SCAN relaxed the cells to zero pressure, though a cube keeps a shear stress of about 1 GPa, and aged them: it put a vacancy (neutral, and +2) or a proton at each O, or a hydride beside each metal atom, relaxed, undid that and relaxed again, and kept any form that was over 0.04 eV lower with no O–O or metal–metal bond. A wider search can still find lower ones. A sputtered or ALD film isn't made so, and its structure may differ.", "known_errors": "In six cells of different compositions, r²SCAN's search went on with more starts at every O and about 70% more hops, but within its limits on which minima it pairs. That moved the barrier by at most 0.04 eV (3%), and D at 300 °C by at most 0.4 of a decade. An anneal by a learned potential, of 32 ps at up to 900 K, then led to a deeper site in two, by 0.12 and 0.18 eV (9 and 15% of the barrier, and about a decade in D), or in all six, by up to 0.5, if changes that span the cell count. In 14 cells the lowest site and the two weightiest saddles were converged again in a cell eight times as large, in r²SCAN at the lower cutoff and with no new search. The heights of 27 saddles moved by 0.12 eV (root mean square; 9% of the mean barrier), and by up to 0.3, while 1 didn't converge. None of those cells was of lowered density. Some of a site's depth in a hybrid may be a gain of the film's that r²SCAN lacks. The remaining tests were of single hops in such films. At the full cutoff and with opposite finite differences, 12 hops' r²SCAN prefactors moved by 0.08 of a decade (root mean square; 20%), but the harmonic approximation itself wasn't tested. At the same structures, 31 r²SCAN barriers differed in VASP by 0.05 eV (root mean square; 6%). Against the RPA at the same structures, 36 barriers of defects with H were on average 12% lower in r²SCAN, and 7 to 8% in HSE06 and DD-PBE0, while HISS's scattered by 12%. For 24 of bare vacancies, the root mean square difference was 5% in HSE06 and DD-PBE0, 10% in r²SCAN and 14% in HISS.", "lab_check": "For H⁺ in crystalline In₂O₃, HSE06's diffusivity at 450 °C was 6 times the measured one, within our bar of 30 times, but its activation energy was 44% (0.21 eV) too high, which misses our bar of 25%. In amorphous InGaZnO₄, HSE06's diffusivity (a geometric mean of eight cells) was off from four measured ones by a factor of 12 (from the logarithms' root mean square), within the bar of 30, being about 12 times too low at 100 °C and 19 times too high at 400. Its activation energy was 54% (0.44 eV) over the slope through those four, which misses the bar of 25%, and the other methods' were 46 to 68% over. The search was widened after the first comparison, in which HSE06 had a factor of 14 and 61%. The four are from one study, by way of a later paper's figure, of films rich in H whose ratio we took to be 1:1:1, and don't lie on one line: deuterium's slope up to 200 °C is 0.89 eV, and H's from 300 °C is 1.29. In crystalline ZnO, where we set no bar as measured slopes disagree, HSE06's diffusivity at 300 °C was about 85 times two measured ones, which traps may lower. Models of films' anneals and transistors' drift that were built on like calculations have missed their tests against measurements.", "cell": {"name": "cell 5", "atoms": "Ga72 O108", "side_Å": 12.87, "film's_density_g/cm³": 5.26, "defects_per_cm³": "5e+20"}, "search": "480 relaxations and 369 tried hops (9 of them in the last stage) gave 258 minima and 298 saddles that were kept. Of those, 7 sites and 21 tops were converged at 540 eV and kept, which in r²SCAN at 300 °C have 99% of the defect's time and 87% of the resistance. The main ones are given.", "lowest_sites": [{"site": "O 178 (Ga2)", "hydrogen": [{"nearest_O_Å": 1.009, "next_O_Å": 1.62, "between_those_O_Å": 2.61, "nearest_O's_metals": "Ga at 1.86 Å (4 O), Ga at 1.95 Å (5 O)", "Bader_charge_e": 0.63}], "film's_change": {"furthest_move": "O by 0.27 Å"}, "over_the_lowest_eV": {"r²SCAN": 0.0, "HSE06": 0.0, "DD-PBE0": 0.0, "HISS": 0.05, "HSE06, relaxed": 0.0}, "share_of_the_defect's_time_in_r²SCAN": {"100 °C": "29%", "400 °C": "18%"}}, {"site": "O 138 (Ga3)", "hydrogen": [{"nearest_O_Å": 1.037, "next_O_Å": 1.46, "between_those_O_Å": 2.48, "nearest_O's_metals": "Ga at 1.95 Å (5 O), Ga at 2.05 Å (5 O)", "Bader_charge_e": 0.64}], "film's_change": {"furthest_move": "O by 0.51 Å", "move_over_0.5_Å": "1 O"}, "over_the_lowest_eV": {"r²SCAN": 0.03, "HSE06": 0.01, "DD-PBE0": 0.0, "HISS": 0.0, "HSE06, relaxed": 0.0}, "share_of_the_defect's_time_in_r²SCAN": {"100 °C": "41%", "400 °C": "32%"}}, {"site": "O 110 (Ga2)", "hydrogen": [{"nearest_O_Å": 0.985, "next_O_Å": 1.83, "between_those_O_Å": 2.72, "nearest_O's_metals": "Ga at 1.87 Å (4 O), Ga at 1.92 Å (4 O)", "Bader_charge_e": 0.65}], "film's_change": {"furthest_move": "Ga by 0.15 Å"}, "over_the_lowest_eV": {"r²SCAN": 0.06, "HSE06": 0.07, "DD-PBE0": 0.08, "HISS": 0.13, "HSE06, relaxed": 0.07}, "share_of_the_defect's_time_in_r²SCAN": {"100 °C": "29%", "400 °C": "43%"}}], "lowest_way_across_in_r²SCAN": {"steps": 12, "sites": "O 127 (Ga4), O 88 (Ga2), O 151 (Ga3), O 98 (Ga3), O 117 (Ga2), O 156 (Ga3), O 110 (Ga2), O 133 (Ga3), O 121 (Ga4), O 129 (Ga3), O 127 (Ga4)"}, "limiting_steps": [{"step": "the proton moves to another O", "top": "a shallow minimum, from which the path falls with no saddle", "sites": ["Ga2", "Ga4"], "H_moves_Å": 2.33, "film's_change": {"furthest_move": "O by 0.61 Å", "move_over_0.5_Å": "1 O", "bonds_made": "1 Ga–O"}, "hydrogen": [{"nearest_O_Å": 0.976, "next_O_Å": 1.83, "between_those_O_Å": 2.79, "nearest_O's_metals": "Ga at 1.86 Å (4 O), Ga at 2.20 Å (5 O), Ga at 2.20 Å (5 O)", "Bader_charge_e": 0.59}], "atoms_within_3.5_Å_of_the_moving_H_xyz": "H 0.00 0.00 0.00; O -0.12 0.27 0.93; O 0.57 -0.56 -1.65; Ga -0.76 -1.77 -1.07; Ga -0.21 2.12 0.77; O -0.37 -2.32 0.64; O 1.04 2.19 -0.65; Ga 1.39 -1.07 1.80; Ga 0.66 1.31 -2.23; O -2.21 -0.85 -1.53; O 2.39 -1.62 0.30; Ga -1.40 -0.60 2.50; O -2.53 1.53 0.41; Ga 2.05 -1.68 -1.48; O -1.09 1.90 -2.42; O 0.35 -0.46 3.22; O -2.77 -1.20 1.30; O 2.56 0.43 2.07; Ga -3.32 0.19 -0.55", "over_the_lowest_site_eV": {"r²SCAN": 1.36, "HSE06": 1.36, "DD-PBE0": 1.35, "HISS": 1.36, "HSE06, relaxed": 1.34}, "share_of_the_network's_resistance_in_r²SCAN": {"100 °C": "41%", "400 °C": "25%"}, "sets_the_barrier_in": ["HSE06"]}, {"step": "the proton moves to another O, with its O–H bond whole at the top", "top": "a saddle", "sites": ["Ga3", "Ga3"], "H_moves_Å": 1.98, "film's_change": {"furthest_move": "Ga by 0.65 Å", "move_over_0.5_Å": "1 Ga", "bonds_made": "1 Ga–O"}, "hydrogen": [{"nearest_O_Å": 0.977, "next_O_Å": 1.96, "between_those_O_Å": 2.68, "nearest_O's_metals": "Ga at 1.90 Å (4 O), Ga at 1.96 Å (5 O), Ga at 2.27 Å (6 O)", "Bader_charge_e": 0.61}], "atoms_within_3.5_Å_of_the_moving_H_xyz": "H 0.00 0.00 0.00; O 0.73 0.65 -0.02; O 0.00 -1.79 0.80; Ga 1.12 0.50 1.84; Ga 1.82 0.12 -1.56; Ga -0.86 -2.06 -0.92; O 0.86 -1.56 -1.76; O -1.42 1.14 -1.82; O -0.45 1.07 2.51; Ga 0.07 2.54 -1.08; O -2.45 -1.21 -0.48; O -2.72 1.26 0.69; Ga -2.18 0.49 2.24; O 1.17 1.74 -2.37; Ga -3.02 0.47 -1.05; O -0.67 3.11 0.59; Ga 1.44 -2.83 1.19; O 2.07 -0.82 2.68", "imaginary_wavenumber_cm⁻¹": 188, "over_the_lowest_site_eV": {"r²SCAN": 1.3, "HSE06": 1.32, "DD-PBE0": 1.33, "HISS": 1.39, "HSE06, relaxed": 1.32}, "prefactor_from_r²SCAN's_lowest_site_THz": {"100 °C": 4.2, "200 °C": 4.7, "300 °C": 5.1, "400 °C": 5.5}, "share_of_the_network's_resistance_in_r²SCAN": {"100 °C": "15%", "400 °C": "10%"}}, {"step": "the proton moves to another O", "top": "a shallow minimum, from which the path falls with no saddle", "sites": ["Ga3", "Ga4"], "H_moves_Å": 1.46, "film's_change": {"furthest_move": "Ga by 0.99 Å", "move_over_0.5_Å": "1 Ga", "bonds_broken": "1 Ga–O", "bonds_made": "1 Ga–O"}, "hydrogen": [{"nearest_O_Å": 0.976, "next_O_Å": 1.83, "between_those_O_Å": 2.79, "nearest_O's_metals": "Ga at 1.86 Å (4 O), Ga at 2.20 Å (5 O), Ga at 2.20 Å (5 O)", "Bader_charge_e": 0.59}], "atoms_within_3.5_Å_of_the_moving_H_xyz": "H 0.00 0.00 0.00; O -0.12 0.27 0.93; O 0.57 -0.56 -1.65; Ga -0.77 -1.77 -1.07; Ga -0.23 2.12 0.77; O -0.38 -2.32 0.63; O 1.04 2.20 -0.65; Ga 1.39 -1.07 1.80; Ga 0.65 1.31 -2.23; O -2.21 -0.85 -1.54; O 2.39 -1.61 0.29; Ga -1.40 -0.59 2.50; O -2.52 1.53 0.42; Ga 2.05 -1.67 -1.48; O 0.34 -0.45 3.22; O -1.10 1.91 -2.42; O -2.77 -1.20 1.30; O 2.56 0.44 2.07; Ga -3.32 0.20 -0.55", "over_the_lowest_site_eV": {"r²SCAN": 1.36, "HSE06": 1.36, "DD-PBE0": 1.36, "HISS": 1.37, "HSE06, relaxed": 1.34}, "share_of_the_network's_resistance_in_r²SCAN": {"100 °C": "11%", "400 °C": "8%"}, "sets_the_barrier_in": ["r²SCAN"]}, {"step": "the proton moves to another O", "top": "a saddle", "sites": ["Ga2", "Ga3"], "H_moves_Å": 3.65, "film's_change": {"furthest_move": "O by 0.28 Å"}, "hydrogen": [{"nearest_O_Å": 1.228, "next_O_Å": 1.24, "between_those_O_Å": 2.34, "nearest_O's_metals": "Ga at 1.82 Å (4 O), Ga at 1.83 Å (4 O)", "Bader_charge_e": 0.6}], "atoms_within_3.5_Å_of_the_moving_H_xyz": "H 0.00 0.00 0.00; O -0.17 1.21 -0.04; O -0.60 -1.08 0.12; Ga -1.77 0.53 0.52; Ga 1.53 1.78 -0.41; O 2.48 0.35 0.20; Ga -0.14 -2.21 -1.28; O 1.34 -1.35 -1.99; O -1.63 0.04 2.28; Ga -1.60 -1.94 1.91; O 2.15 -2.14 0.86; O 1.64 1.58 -2.27; Ga 2.91 -1.30 -0.74", "imaginary_wavenumber_cm⁻¹": 1071, "over_the_lowest_site_eV": {"r²SCAN": 1.33, "HSE06": 1.35, "DD-PBE0": 1.37, "HISS": 1.43, "HSE06, relaxed": 1.35}, "prefactor_from_r²SCAN's_lowest_site_THz": {"100 °C": 7600.0, "200 °C": 3200.0, "300 °C": 2000.0, "400 °C": 1400.0}, "share_of_the_network's_resistance_in_r²SCAN": {"100 °C": "0%", "400 °C": "2%"}, "sets_the_barrier_in": ["DD-PBE0", "HISS", "HSE06, relaxed"]}], "long-range_barrier_eV": {"r²SCAN": 1.36, "HSE06": 1.36, "DD-PBE0": 1.37, "HISS": 1.43, "HSE06, relaxed": 1.35}, "its_range_across_methods": {"eV": 0.08, "percent_of_their_mean": 6}, "that_barrier_plus_the_lowest_site's_formation_energy_eV": {"r²SCAN": 0.92, "HSE06": 1.15, "DD-PBE0": 1.66, "HISS": 1.53, "HSE06, relaxed": 1.17}, "level_(+1/−1)_between_the_lowest_forms,_with_H⁻_alone_at_−1,_from_the_conduction_edge_eV": {"r²SCAN": 0.36, "HSE06": 0.09, "DD-PBE0": -0.48, "HISS": -0.38, "HSE06, relaxed": 0.06}, "that_level_with_the_lower_of_H⁻_and_a_hydroxyl_beside_two_trapped_electrons_eV": {"r²SCAN": 0.06, "HSE06": -0.2, "DD-PBE0": -0.73, "HISS": -0.55, "HSE06, relaxed": -0.23}, "methods_agree_on_that_one's_sign": false, "diffusivity": {"100 °C": {"log10_of_D_in_cm²/s": {"r²SCAN": -19.0, "HSE06": -19.1, "DD-PBE0": -19.1, "HISS": -19.5, "HSE06, relaxed": -19.0}, "range_in_decades": 0.5, "log10_of_D_at_the_edge": {"r²SCAN": -19.0, "HSE06": -23.8, "HSE06, relaxed": -24.4}, "proton's_over_deuteron's_in_r²SCAN": 1.5}, "200 °C": {"log10_of_D_in_cm²/s": {"r²SCAN": -15.3, "HSE06": -15.3, "DD-PBE0": -15.4, "HSE06, relaxed": -15.3}, "range_in_decades": 0.4, "log10_of_D_at_the_edge": {"r²SCAN": -15.3, "HSE06": -18.9, "HSE06, relaxed": -19.4}, "proton's_over_deuteron's_in_r²SCAN": 1.5}, "300 °C": {"log10_of_D_in_cm²/s": {"DD-PBE0": -13.0, "HISS": -13.2}, "range_in_decades": 0.4, "proton's_over_deuteron's_in_r²SCAN": 1.4}, "400 °C": {"log10_of_D_in_cm²/s": {"r²SCAN": -11.2, "HSE06": -11.2, "DD-PBE0": -11.3, "HISS": -11.5, "HSE06, relaxed": -11.2}, "range_in_decades": 0.3, "log10_of_D_at_the_edge": {"r²SCAN": -11.2, "HSE06": -13.5, "HSE06, relaxed": -13.8}, "proton's_over_deuteron's_in_r²SCAN": 1.4}}, "Arrhenius_fit_of_D": {"activation_energy_eV": {"r²SCAN": 1.3, "HSE06": 1.31, "DD-PBE0": 1.31, "HISS": 1.33, "HSE06, relaxed": 1.3}, "log10_of_D0_in_cm²/s": {"r²SCAN": -1.4, "HSE06": -1.4, "DD-PBE0": -1.5, "HISS": -1.6, "HSE06, relaxed": -1.5}}, "notes": ["In the search, the defect was undone at 45 minima of charge +1, and the film gained under 0.05 eV at each.", "Of the minima that held D down, 1 was converged and kept.", "At 2 of the converged sites and tops the run in relaxed HSE06 failed or moved away, so the HSE06 single point stands in, plus the others' mean change on relaxing."], "run_times": ["rough r²SCAN relaxations of a search, in our DFT code, 46 runs (180 atoms): 52 to 186 s each on 4 vCPUs (AMD EPYC, Intel Xeon).", "rough r²SCAN searches for saddles, from guesses or nudged elastic bands, with their descents, in our DFT code, 120 runs (181 atoms): 726 to 3,584 s each on 4 vCPUs (AMD EPYC, Intel Xeon).", "rough r²SCAN searches for saddles, from guesses or nudged elastic bands, with their descents, in our DFT code, 9 runs (181 atoms): 71 to 1,456 s each on 8 vCPUs (AMD EPYC, Intel Xeon).", "rough r²SCAN relaxations of a search, in our DFT code, 5 runs (180 atoms): 22 to 41 s each on 8 vCPUs (AMD EPYC, Intel Xeon).", "r²SCAN relaxation and single point, in our DFT code, 8 runs (181 atoms): 11 to 24 s each on one H200.", "single points in HSE06, DD-PBE0, HISS, with the search for lower states, in our DFT code, 18 runs (181 atoms): 35 to 63 s each on one H200.", "HSE06 relaxation and single point, in our DFT code, 8 runs (181 atoms): 25 to 39 s each on one H200.", "the whole cell's rough r²SCAN force constants, by finite differences, in our DFT code, 16 runs (181 atoms): 111 to 162 s each on one H200.", "r²SCAN saddle search and single point, in our DFT code, 10 runs (181 atoms): 12 to 19 s each on one H200.", "HSE06 saddle search and single point, in our DFT code, 9 runs (181 atoms): 24 to 38 s each on one H200.", "the molecule H₂ in each method, in our DFT code (2 atoms): 47 s on one H200.", "r²SCAN saddle search and single point, in our DFT code, 7 runs (181 atoms): 260 to 515 s each on 8 vCPUs (AMD EPYC, Intel Xeon).", "single points in HSE06, DD-PBE0, HISS, with the search for lower states, in our DFT code, 10 runs (181 atoms): 42 to 72 s each on one H100.", "HSE06 saddle search and single point, in our DFT code, 7 runs (181 atoms): 31 to 53 s each on one H100.", "the whole cell's rough r²SCAN force constants, by finite differences, in our DFT code, 8 runs (181 atoms): 131 to 160 s each on one H100.", "r²SCAN relaxation and single point, in our DFT code, 3 runs (181 atoms): 197 to 232 s each on 8 vCPUs (AMD EPYC).", "HSE06 relaxation and single point, in our DFT code, 3 runs (181 atoms): 25 to 46 s each on one H100."]}